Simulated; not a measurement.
{"property": "core-level binding energies and their shifts (XPS)", "surface": "bare Ge(100), with buckled dimers (p(2×2))", "species": "What this step leaves on the surface.", "step": "Dissociative adsorption, on bare Ge(100), with buckled dimers (p(2×2)): ZrCp(NMe₂)₃ dissociates at its bond to NMe₂", "equation": "ZrCp(NMe₂)₃ → Zr(C₅H₅)(NMe₂)₂* + NMe₂*", "notation": "A star marks what is bound to the surface. Cp is cyclopentadienyl and NMe₂ is dimethylamido.", "molecules": ["ZrCp(NMe₂)₃, (cyclopentadienyl)tris(dimethylamido)zirconium"], "structure_from": "r²SCAN+rVV10 in our DFT code relaxed it, after a search with a learned potential. In that functional the step's energy is -2.87 eV, where a negative one is downhill. That doesn't show that the step occurs, and the product may have lower forms.", "series": ["Core levels after a step on several surfaces: ZrCp(NMe₂)₃ dissociates at its bond to NMe₂, changing the surface", "Core levels after a step on bare Ge(100), with buckled dimers (p(2×2)): a precursor of Zr dissociates at its bond to NMe₂, changing the rest of the precursor"], "slab": "The slab was cut from the bulk crystal, with 7 atomic layers and an H-capped back. The lowest 2 layers and their H are held. Here its cell has 56 Ge, 39 H, Zr, 11 C and 3 N in all, on 1.28 nm², which makes 0.78 of the added species per nm². The p(2×2) buckling stands in for the real face's closely related c(4×2).", "definition": "A binding energy is the energy that takes one electron out of that atom's core shell, with the other electrons relaxed and the nuclei held, as in the main line of an X-ray photoelectron spectrum (XPS). It counts from the clean face's vacuum level, with the substrate's own lines held where they are on the clean face, as spectra are aligned in practice. A measured spectrum counts from the sample's Fermi level, and so lies several eV lower, so it's the distances between the lines here, the substrate's included, that compare with one. A shift is this line less the other, so that a positive one is a higher binding energy. Its initial-state part is the change in the depth of the shell's Kohn–Sham level without a hole, and its final-state part is the rest, which is negative where the hole is better screened. Satellites, multiplets and vibrations are left out.", "method": "Plane-wave PAW DFT in VASP 6.6.1, in r²SCAN, HSE06 and PBEsol, all on that one structure, with a cutoff of 450 eV, real-space projectors, Gaussian smearing of 0.05 eV, a shifted 2×2 mesh, and the Coulomb kernel cut off across the vacuum. The PAW files are Ge_d, H, Zr_sv, C and N_GW. Each energy is the difference of two self-consistent total energies, with and without the hole (ΔSCF). The hole is spherical and has no spin, and the rest of the core is frozen. The runs have no spin. The electron leaves the slab. Our own classical correction turns the thin slab, with a hole in every cell, into a thick solid with one hole. It treats the hole as a charge in a layered dielectric (after Komsa and Pasquarello, Phys. Rev. Lett. 110, 095505, 2013), whose permittivity is the slab's own answer to a field in r²SCAN. With a hole the bands' fillings are held, with few or no empty bands, so VASP's warnings of too few bands and of their order are expected. The energy is minimised until a step gains under 3 meV, or for at most 16 steps (twice, if those still gain over 30), in PBEsol from the ground state's orbitals, and then in each other functional from the last one's. That aims at the state which grows out of the ground state, though where the hole pulls an empty level down, electrons can drift into it. Ge's 3d shell is in the valence, so a hole in its 3p shell stands in for one in 3d. HSE06 took one point of that mesh, plus r²SCAN's change from there to the whole mesh. Charges are Bader's, from critic2, and count the hole's own. They're only a rough guide to a shift, since a hole makes its atom's basin swell, and the border between two atoms of one element moves easily. So a species' gain of Bader electrons overstates what the hole draws from the slab, most of all where its atom is bonded to the surface. A bond here is a distance within about 0.4 Å of the sum of two covalent radii.", "scale": "The calculation gives only differences, so each functional is made to match one measured line of each element, which no shift depends on: Zr 3d5/2 at 178.8 eV from the Fermi level in zirconium (as given by the X-Ray Data Booklet), with HSE06 made to match r²SCAN on ZrCl4 gas instead; N 1s at 405.52 eV in NH3 gas (as given by Jana and Herbert, 2023); C 1s at 290.84 eV in CH4 gas (as given by Wang and Chong, 2025); Ge 3d5/2 at 36.85 eV in GeH4 gas (our estimate from the unresolved doublet's 36.9 eV in Perry and Jolly, 1973, on a later calibration). ", "known_errors": "Our lab check was on bare and ended faces of Si, Ge, diamond and SiC, small organic molecules on Si and Ge, and bare III–V faces. r²SCAN missed 31 measured shifts between two lines of one element in one sample by 0.12 eV on average, or 25% of their mean size (HSE06 by 0.12 eV and PBEsol by 0.14 eV), and by 0.6 at most, and had the right sign in 24 of the 25 of 0.2 eV or more. It missed 6 distances between lines of unlike elements by 0.17 eV on average, or 0.06% (HSE06 by 0.16 eV and PBEsol by 0.24 eV), and by 0.3 at most. In a change of those from one species or surface to another it missed by 0.23 eV, or 25% of the changes' mean size. That met our own marks. It had no case like this one, with such a species on this sort of substrate, so these values' errors may be larger. A transition metal's own line in a compound is less sure: r²SCAN missed 6 measured shifts of Ti, Cr, Fe and Co between gases by 0.45 eV on average, or 18% (HSE06 by 0.30 eV). The scale of Zr is set in a metallic crystal, and carries over to other materials less well. On such scales r²SCAN's binding energies of gases were off from measurements by -0.1 to +0.1 eV for Sn, -1.2 to -0.3 eV for Ti, -1.1 to -0.3 eV for Cr, +0.3 to +0.4 eV for Fe and +0.2 to +0.9 eV for Co (at most 0.3%), and no other element was tested. A distance between such a line and another element's has that error too, and shifts between like compounds should be surer. On the molecules by which we chose the PAW files, r²SCAN's shifts differed on average from those of all-electron PySCF, whose whole core relaxes, by 0.05 eV for Zr (2%; 4 molecules; 0.05 eV in the final-state part alone), 0.04 eV for N (1%; 8 molecules; 0.02 eV in the final-state part alone), 0.05 eV for C (1%; 10 molecules; 0.03 eV in the final-state part alone) and 0.04 eV for Ge (1%; 5 molecules; 0.10 eV in the final-state part alone). In tests on a few insulators and semiconductors, a line moved by 0.03 eV on average and 0.16 at most with the holes twice as far apart, at the same coverage (21 holes, in PBEsol); by 0.03 eV on average and 0.10 at most with a thicker slab (9 holes, in PBEsol); by 0.01 eV on average and 0.08 at most with a finer k-mesh (15 holes, in PBEsol); by 0.03 eV on average and 0.13 at most with a cutoff of 600 eV and exact projectors (9 holes, in r²SCAN). No shift of a surface species from a free molecule was checked against measurements, and such a one also has the error of the face's vacuum level. The lines are for this coverage, and include the field of the species in the other cells. In three PBEsol tests outside metals, a quarter of the coverage moved a line by 0.14 to 0.37 eV, or 14 to 27% of the species' change to the vacuum level. A line also depends on its structure: bonds 0.02 Å shorter moved one molecule's Hf 4f by 0.22 eV.", "substrate": {"about": "Its own lines are of a hole on one atom near the clean slab's middle, which is only 4 Å under its outermost atoms, moved by their initial-state shifts to the mean of that element's atoms there.", "binding_energy_eV": {"Ge 3d5/2": {"r²SCAN": 33.8, "HSE06": 33.82, "PBEsol": 33.82}}, "standard_deviation_of_those_atoms'_levels_in_r²SCAN_eV": {"Ge": 0.07}, "electronic_permittivity_in_the_slab's_middle_in_r²SCAN": 15.8, "change_of_the_vacuum_level_from_the_clean_face's_in_r²SCAN_eV": -1.28}, "lines": [{"line": "Zr 3d5/2", "atom": "Zr1", "which_is": "Zr in C9H17N2Zr, bonded to 2 N and 5 C, and to Ge of the surface", "atoms_like_it_with_itself": 1, "bond_lengths_ang": {"N": [2.01, 2.32], "C": [2.49, 2.5, 2.51, 2.53, 2.54], "surface Ge": [2.71]}, "height_over_the_clean_face's_outermost_heavy_atom_ang": 1.7, "doubt": "Its energy was slow to settle, probably as electrons drifted into a level that the hole pulls down. So every functional's value may include some or all of that transfer, and a measured line may be split, or lie higher. ", "binding_energy_eV": {"r²SCAN": 185.56, "HSE06": 185.4, "PBEsol": 185.22}, "shifts": [{"from": "free ZrCp(NMe2)3's Zr bonded to 3 N and 5 C", "eV": {"r²SCAN": 0.1, "HSE06": 0.01, "PBEsol": 0.03}, "initial-state_part_in_r²SCAN_eV": 2.15, "final-state_part_in_r²SCAN_eV": -2.05}], "in_r²SCAN": {"bader_charge_without_and_with_the_hole_e": [2.03, 1.75], "species'_gain_of_bader_electrons_with_the_hole": 0.65, "correction_for_the_hole's_images_already_included_eV": 2.61}}, {"line": "N 1s", "atom": "N2", "which_is": "N in C9H17N2Zr, bonded to 2 C and Zr, and to Ge of the surface", "atoms_like_it_with_itself": 1, "bond_lengths_ang": {"C": [1.47, 1.48], "Zr": [2.32], "surface Ge": [2.01]}, "height_over_the_clean_face's_outermost_heavy_atom_ang": 1.3, "binding_energy_eV": {"r²SCAN": 403.78, "HSE06": 403.81, "PBEsol": 403.83}, "shifts": [{"from": "free ZrCp(NMe2)3's N bonded to 2 C and Zr (the mean of 3 such atoms, at 402.79 eV in r²SCAN, which lie from 402.59 to 402.92)", "eV": {"r²SCAN": 0.98, "HSE06": 1.01, "PBEsol": 0.84}, "initial-state_part_in_r²SCAN_eV": 2.79, "final-state_part_in_r²SCAN_eV": -1.81}], "in_r²SCAN": {"bader_charge_without_and_with_the_hole_e": [-1.32, -1.23], "species'_gain_of_bader_electrons_with_the_hole": 0.34, "correction_for_the_hole's_images_already_included_eV": 2.59}}, {"line": "C 1s", "atom": "C3", "which_is": "C in C9H17N2Zr, bonded to 3 H and N", "atoms_like_it_with_itself": 4, "bond_lengths_ang": {"H": [1.09, 1.1, 1.1], "N": [1.47]}, "height_over_the_clean_face's_outermost_heavy_atom_ang": 2.2, "binding_energy_eV": {"r²SCAN": 290.62, "HSE06": 290.6, "PBEsol": 290.49}, "shifts": [{"from": "free ZrCp(NMe2)3's C bonded to 3 H and N", "eV": {"r²SCAN": -0.19, "HSE06": -0.21, "PBEsol": -0.32}, "initial-state_part_in_r²SCAN_eV": 1.49, "final-state_part_in_r²SCAN_eV": -1.68}], "in_r²SCAN": {"bader_charge_without_and_with_the_hole_e": [0.39, -0.79], "species'_gain_of_bader_electrons_with_the_hole": 0.25, "range_of_the_like_atoms'_initial-state_shifts_from_this_one_eV": [-0.02, 0.23], "correction_for_the_hole's_images_already_included_eV": 2.72}}, {"line": "N 1s", "atom": "N4", "which_is": "N in C2H6N, bonded to 2 C, and to Ge of the surface", "atoms_like_it_with_itself": 1, "bond_lengths_ang": {"C": [1.45, 1.45], "surface Ge": [1.88]}, "height_over_the_clean_face's_outermost_heavy_atom_ang": 1.3, "binding_energy_eV": {"r²SCAN": 402.53, "HSE06": 402.5, "PBEsol": 402.63}, "shifts": [{"from": "free ZrCp(NMe2)3's N bonded to 2 C and Zr (the mean of 3 such atoms, at 402.79 eV in r²SCAN, which lie from 402.59 to 402.92)", "eV": {"r²SCAN": -0.27, "HSE06": -0.31, "PBEsol": -0.36}, "initial-state_part_in_r²SCAN_eV": 1.29, "final-state_part_in_r²SCAN_eV": -1.56}], "in_r²SCAN": {"bader_charge_without_and_with_the_hole_e": [-1.25, -1.19], "species'_gain_of_bader_electrons_with_the_hole": 0.3, "correction_for_the_hole's_images_already_included_eV": 2.59}}, {"line": "N 1s", "atom": "N5", "which_is": "N in C9H17N2Zr, bonded to 2 C and Zr", "atoms_like_it_with_itself": 1, "bond_lengths_ang": {"C": [1.44, 1.46], "Zr": [2.01]}, "height_over_the_clean_face's_outermost_heavy_atom_ang": 2.5, "binding_energy_eV": {"r²SCAN": 403.33, "HSE06": 403.3, "PBEsol": 403.42}, "shifts": [{"from": "free ZrCp(NMe2)3's N bonded to 2 C and Zr (the mean of 3 such atoms, at 402.79 eV in r²SCAN, which lie from 402.59 to 402.92)", "eV": {"r²SCAN": 0.54, "HSE06": 0.49, "PBEsol": 0.43}, "initial-state_part_in_r²SCAN_eV": 2.19, "final-state_part_in_r²SCAN_eV": -1.65}], "in_r²SCAN": {"bader_charge_without_and_with_the_hole_e": [-1.27, -1.21], "species'_gain_of_bader_electrons_with_the_hole": 0.33, "correction_for_the_hole's_images_already_included_eV": 2.75}}, {"line": "C 1s", "atom": "C6", "which_is": "C in C9H17N2Zr, bonded to H, 2 C and Zr", "atoms_like_it_with_itself": 5, "bond_lengths_ang": {"H": [1.08], "C": [1.41, 1.42], "Zr": [2.53]}, "height_over_the_clean_face's_outermost_heavy_atom_ang": 2.6, "doubt": "Its energy was slow to settle, probably as electrons drifted into a level that the hole pulls down. So every functional's value may include some or all of that transfer, and a measured line may be split, or lie higher. ", "binding_energy_eV": {"r²SCAN": 289.95, "HSE06": 290.04, "PBEsol": 289.9}, "shifts": [{"from": "free ZrCp(NMe2)3's C bonded to H, 2 C and Zr", "eV": {"r²SCAN": 0.12, "HSE06": 0.09, "PBEsol": 0.01}, "initial-state_part_in_r²SCAN_eV": 1.64, "final-state_part_in_r²SCAN_eV": -1.52}], "in_r²SCAN": {"bader_charge_without_and_with_the_hole_e": [-0.13, -1.28], "species'_gain_of_bader_electrons_with_the_hole": 0.32, "range_of_the_like_atoms'_initial-state_shifts_from_this_one_eV": [-0.05, 0.06], "correction_for_the_hole's_images_already_included_eV": 2.8}}, {"line": "C 1s", "atom": "C7", "which_is": "C in C2H6N, bonded to 3 H and N", "atoms_like_it_with_itself": 2, "bond_lengths_ang": {"H": [1.09, 1.1, 1.11], "N": [1.45]}, "height_over_the_clean_face's_outermost_heavy_atom_ang": 1.3, "binding_energy_eV": {"r²SCAN": 289.94, "HSE06": 289.89, "PBEsol": 289.85}, "shifts": [{"from": "free ZrCp(NMe2)3's C bonded to 3 H and N", "eV": {"r²SCAN": -0.87, "HSE06": -0.91, "PBEsol": -0.95}, "initial-state_part_in_r²SCAN_eV": 0.77, "final-state_part_in_r²SCAN_eV": -1.64}], "in_r²SCAN": {"bader_charge_without_and_with_the_hole_e": [0.37, -0.75], "species'_gain_of_bader_electrons_with_the_hole": 0.17, "range_of_the_like_atoms'_initial-state_shifts_from_this_one_eV": [0.0, 0.15], "correction_for_the_hole's_images_already_included_eV": 2.61}}, {"line": "Ge 3d5/2", "atom": "Ge8", "which_is": "surface Ge bonded to 3 Ge, and to N of the species", "atoms_like_it_with_itself": 1, "bond_lengths_ang": {"Ge": [2.46, 2.49, 2.54], "species N": [1.88]}, "height_over_the_clean_face's_outermost_heavy_atom_ang": -0.4, "binding_energy_eV": {"r²SCAN": 33.79, "HSE06": 33.81, "PBEsol": 33.79}, "shifts": [{"from": "the substrate's own line", "eV": {"r²SCAN": -0.01, "HSE06": -0.01, "PBEsol": -0.03}, "initial-state_part_in_r²SCAN_eV": -0.21, "final-state_part_in_r²SCAN_eV": 0.2}], "in_r²SCAN": {"bader_charge_without_and_with_the_hole_e": [0.5, 0.28], "correction_for_the_hole's_images_already_included_eV": 2.43}}, {"line": "Ge 3d5/2", "atom": "Ge9", "which_is": "surface Ge bonded to 3 Ge, and to N of the species", "atoms_like_it_with_itself": 1, "bond_lengths_ang": {"Ge": [2.49, 2.49, 2.56], "species N": [2.01]}, "height_over_the_clean_face's_outermost_heavy_atom_ang": -0.5, "binding_energy_eV": {"r²SCAN": 34.14, "HSE06": 34.2, "PBEsol": 34.11}, "shifts": [{"from": "the substrate's own line", "eV": {"r²SCAN": 0.34, "HSE06": 0.37, "PBEsol": 0.29}, "initial-state_part_in_r²SCAN_eV": 0.19, "final-state_part_in_r²SCAN_eV": 0.15}], "in_r²SCAN": {"bader_charge_without_and_with_the_hole_e": [0.28, 0.07], "correction_for_the_hole's_images_already_included_eV": 2.43}}, {"line": "Ge 3d5/2", "atom": "Ge10", "which_is": "surface Ge bonded to 3 Ge, and to Zr of the species", "atoms_like_it_with_itself": 1, "bond_lengths_ang": {"Ge": [2.46, 2.48, 2.5], "species Zr": [2.71]}, "height_over_the_clean_face's_outermost_heavy_atom_ang": -0.4, "binding_energy_eV": {"r²SCAN": 33.52, "HSE06": 33.58, "PBEsol": 33.54}, "shifts": [{"from": "the substrate's own line", "eV": {"r²SCAN": -0.28, "HSE06": -0.24, "PBEsol": -0.28}, "initial-state_part_in_r²SCAN_eV": -0.28, "final-state_part_in_r²SCAN_eV": 0.0}], "in_r²SCAN": {"bader_charge_without_and_with_the_hole_e": [-0.31, -0.58], "correction_for_the_hole's_images_already_included_eV": 2.43}}], "agreement_of_the_functionals": {"shifts_whose_sign_they_agree_on": 7, "shifts_whose_sign_they_disagree_on": 0, "other_shifts_within_0.1_eV_of_zero_in_one_or_more": 3, "their_mean_span": "0.09 eV, or 25% of the shifts' mean size"}, "clean_face's_top_atoms'_binding_energies_in_r²SCAN_eV": ["Ge bonded to 3 Ge, 0.0 Å deep: 33.29", "Ge bonded to 4 Ge, 1.6 Å deep: 33.65", "Ge bonded to 3 Ge, 0.8 Å deep: 33.86"], "structure": {"about": "In Å, with z along the outward normal. The atoms with lines are numbered, and the rest of the species and the slab's nearest atoms follow.", "cell_ang": [[11.313, 0.0, 0.0], [0.0, 11.313, 0.0], [0.0, 0.0, 25.0]], "atoms": ["Zr1 0.00 0.00 0.00", "N2 -1.33 -1.86 -0.39", "C3 -2.43 -2.20 0.54", "N4 4.32 3.85 -0.36", "N5 1.66 -0.82 0.78", "C6 -0.22 2.34 0.94", "C7 5.43 2.92 -0.35", "Ge8 3.73 4.34 -2.07", "Ge9 -2.03 -1.36 -2.21", "Ge10 0.96 1.44 -2.09", "C 0.35 1.53 1.95", "C -0.62 0.57 2.34", "C -1.79 0.80 1.57", "C -1.54 1.88 0.71", "H 1.35 1.62 2.33", "H -0.50 -0.20 3.09", "H -2.72 0.25 1.64", "H -2.25 2.29 -0.01", "H 0.26 3.17 0.45", "C 2.38 -1.42 -0.33", "C 2.42 -0.93 2.01", "H 3.35 -0.92 -0.50", "H 2.54 -2.50 -0.19", "H 1.83 -1.30 -1.28", "H 3.36 -0.37 1.95", "H 2.68 -1.98 2.21", "H 1.84 -0.56 2.86", "C 3.29 3.44 0.58", "H 5.14 1.90 -0.67", "H 6.22 3.26 -1.03", "H 5.86 2.84 0.65", "H 2.47 4.15 0.57", "H 2.89 2.43 0.36", "H 3.71 3.41 1.59", "C -0.47 -3.05 -0.52", "H -2.05 -2.30 1.56", "H -2.89 -3.15 0.24", "H -3.20 -1.43 0.51", "H 0.03 -3.29 0.42", "H -1.06 -3.92 -0.84", "H 0.30 -2.89 -1.28", "Ge 2.86 2.38 -3.33", "Ge 5.65 5.23 -3.31", "Ge -0.79 3.10 -2.65", "Ge -2.96 -3.38 -3.32", "Ge -0.02 -0.47 -3.38", "Ge 1.90 6.06 -1.67", "Ge -3.80 0.42 -1.70", "Ge 6.67 -4.40 -1.75", "Ge 4.99 -2.71 -2.54", "Ge 2.84 -3.59 -3.31", "Ge -2.89 2.10 -3.34", "Ge 1.46 -2.01 -4.65", "Ge -4.21 -2.00 -4.90", "Ge -1.40 0.86 -4.92", "Ge 0.22 5.18 -3.34"]}, "run_times": ["the ground state of a slab in VASP, in PBEsol and then r²SCAN, with its answer to a field (110 atoms): 1,059 s on 16 vCPUs (AMD EPYC).", "the ground state of a slab in VASP, in PBEsol and then r²SCAN and then HSE06 (110 atoms): 3,505 s on 16 vCPUs (Intel Xeon).", "a core hole of a slab in VASP, in PBEsol and then r²SCAN, 10 runs (110 atoms): 723 to 1,087 s each on 16 vCPUs (AMD EPYC, Intel Xeon).", "a core hole of a slab in VASP, in PBEsol and then r²SCAN and then HSE06, 10 runs (110 atoms): 1,571 to 4,252 s each on 16 vCPUs (AMD EPYC, Intel Xeon)."]}